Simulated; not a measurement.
{"formula": "Na2Mn2TiS6", "space_group": "C2/m", "property": "band gap", "method": {"name": "HSE06, without phonons or spin–orbit coupling", "program": "dft", "known_error": "In our tests on 44 magnetic insulators of 3d metals, HSE06 missed the measured gap, mostly an edge of absorption, by 0.7 eV on average, and was usually too wide."}, "notes": ["Whether the gap is direct is judged in the zone of the magnetic cell, which is twice as large as the crystal's primitive cell and folds its bands.", "The remaining notes are on the crystal's structure and ground state.", "r²SCAN can choose the wrong magnetic order, or give one to a crystal that really has none."], "values": {"band_gap_eV": 1.33, "gap_type": "indirect", "least_direct_gap_eV": 1.48}, "structure": {"cell": {"a": 6.378, "b": 10.301, "c": 7.093, "beta": 109.33}, "sites": [["Na", "4g", 0, 0.1697, 0], ["Mn", "4h", 0, 0.332, 0.5], ["Ti", "2c", 0, 0, 0.5], ["S", "4i", 0.2714, 0, 0.3077], ["S", "8j", 0.2169, 0.1682, 0.7082]], "relaxed_in": "r²SCAN", "starting_structure": "a calculated one from the Alexandria database"}, "ground_state": {"method": "r²SCAN", "program": "dft", "energy_above_hull_meV_per_atom": 1, "band_gap_eV": 0.71, "magnetic_order": "antiferromagnetic"}, "run_times": {"this_property": ["HSE06 single point with band energies (22 atoms, 18 k-points, bands at 15 k-points, spin-polarised): 1.7 min on 16 vCPUs (Intel Xeon)."]}}